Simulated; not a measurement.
{"formula": "U2Pt2In", "space_group": "P4/mbm", "property": "magnetic ground state among collinear orders", "method": {"name": "r²SCAN", "program": "dft", "known_error": "On compounds of Ce, Yb and the actinides in our tests, it told rightly whether a magnet has a net moment or is an antiferromagnet in 29 of 41, and gave moments to 30 of 43 that have no magnetic order."}, "notes": ["The moments are spins alone, and a site's is that within a sphere whose radius is about 0.4 of its atom's shortest bond.", "The values with spin–orbit coupling rest on a further run, with no atom moved and the spins started along c. All the others leave it out.", "A partly filled 5f shell has several states in r²SCAN, and a calculation can end in one that is up to 0.1 eV per atom above the lowest, with another gap and another ranking of the magnetic orders. In our tests, r²SCAN's volumes for metals with moments on uranium ran from 4% too small to 7% too large.", "The moments on uranium are the spins alone, without the orbital moment, which opposes the spin and is usually as large or larger. The real moments on uranium, and their order, may be quite different, and in many such metals they vanish.", "The fillings of the 5f orbitals in these states weren't compared, so some of the difference between them may not be a coupling of the spins.", "DFT can miss strong correlation in the 5f bands of uranium, so the real states at the Fermi level may be quite different.", "r²SCAN can give a metal moments that are too large, or that the real one lacks, and can choose the wrong order."], "caution": "Some of these results are doubtful; see the notes after them.", "structure": {"cell": {"a": 7.784, "c": 3.733}, "sites": [["U", "4g", 0.1721, 0.6721, 0], ["Pt", "4h", 0.3689, 0.8689, 0.5], ["In", "2b", 0, 0, 0.5]], "relaxed_in": "r²SCAN", "starting_structure": "a calculated one from the Materials Project"}, "values": {"magnetic_order": "antiferromagnetic", "kind_of_order_is_decided_in_this_method": true, "net_moment_μB_per_formula_unit": 0.0, "site_moments_μB": {"U": [2.17, -2.17]}, "with_spin_orbit": {"sizes_of_spin_moments_μB": {"U": 1.97}}, "without_it_on_the_same_k_points": {"sizes_of_spin_moments_μB": {"U": 2.17}}, "list_of_orders": [{"order": "the ground state's order (spins opposed in all of the U–U pairs at 3.68 Å, all at 3.77 Å, half at 4.11 Å and all at 5.82 Å)", "energy_meV_per_magnetic_atom": -19.9}, {"order": "spins opposed in all of the U–U pairs at 3.68 Å, none at 3.77 Å, all at 4.11 Å and none at 5.82 Å", "energy_meV_per_magnetic_atom": -19.4}, {"order": "spins opposed in all of the U–U pairs at 3.68 Å, all at 3.77 Å, half at 4.11 Å and none at 5.82 Å", "energy_meV_per_magnetic_atom": -15.9}, {"order": "spins opposed in none of the U–U pairs at 3.68 Å, none at 3.77 Å, half at 4.11 Å and all at 5.82 Å", "energy_meV_per_magnetic_atom": -7.8}, {"order": "parallel spins", "energy_meV_per_magnetic_atom": 0}]}, "ground_state": {"method": "r²SCAN", "program": "dft", "energy_above_hull_meV_per_atom": 0}, "notes_on_the_results": {"notes": ["By their coarse meshes of k-points, the list's energies can be several meV off.", "Spins are opposed in all of the U–U pairs at 3.73 Å and in all at 3.79 Å.", "This is the lowest state found from 12 collinear starts. The list's distances and energies, per U, are from rougher runs with fewer k-points, on the structure relaxed from parallel spins. With the two compared states relaxed and with the full k-points, this state lies 24 meV per U below parallel spins. The list leaves out further states, from −2.9 up.", "In its magnetic order, a distortion shifts atoms by up to 0.01 Å, which is averaged out in the structure that is given."]}}